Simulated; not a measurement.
{"material": "amorphous Hf₉₂Al₈ oxide", "family": "amorphous high-κ oxides", "design": {"base": "Hf", "second": "Al", "second_percent": 8, "third": null, "third_percent": 0, "fourth": null, "fourth_percent": 0, "nitrogen": 0}, "nominal_atomic_percent": {"Al": 2.7, "Hf": 31.08, "O": 66.22}, "method": "One cell of this glass, which learned potentials quenched from the melt and DFT then relaxed. One cell's values scatter about the glass's. Springs kept the hot anions from pairing. So fast a quench leaves more disorder than a real glass has, and the composition may really crystallise or unmix. VASP then calculated the cells in r²SCAN+rVV10 at one k-point, without spin. A cell counts as relaxed if no force is over 0.15 eV/Å. A learned potential proposes how the ions follow a strain or a field, and directions in which it slides are pinned. That can leave one cell's modulus a fifth too high. The moduli are Voigt's averages, an upper bound. Neighbours are counted within 1.32 times the cation's usual distance to its three nearest anions, and their means are over the cations. The mean bond length averages each kind of bond's median. The formation energy is from the elements' crystals and molecules, whose runs had their own cutoff and k-meshes, with no correction. The electrons' responses are plain r²SCAN's. The spectrum is of independent electrons on a finer mesh, with the empty bands raised by HSE06's shift. Tauc's line is fitted where α is 30,000 to 200,000 per cm, and no gap is given where it ends well below the cells' lowest transitions. The index is at 633 nm, from ε∞ in a finite field, with that spectrum's dispersion.", "check_against_measurements": {"summary": "Against measurements on dense films and bulk glasses of oxides and oxynitrides, this method's mean error, and its root-mean-square error in a change, were: density 1% low and 5% (45 cases); Young's modulus 18% low and 21% (29 cases); index 1% high and 3% (34 cases); dielectric constant κ 3% low and 37% (76 cases); Tauc gap 13% low and 23% (31 cases, and 1 with no value). Over amorphous materials of all sorts, they were 1% high and 2% for 50 bond lengths, and 1% high and 13% for 53 coordination numbers. No formation energy or thermal conductivity was compared.", "properties": {"density": {"bar": "met", "least_change_taken_as_resolved": "12%"}, "Young's modulus": {"bar": "missed, with an error in a change of 21% (23% among films), against a bar of 11% and 64% for predicting no change", "least_change_taken_as_resolved": "26%"}, "refractive index": {"bar": "missed, with an error in a change of 4.1% among films, against a bar of 3.5% and 19% for predicting no change", "least_change_taken_as_resolved": "7%"}, "dielectric constant κ": {"bar": "missed, with an error in a change of 37% (45% among films), against a bar of 15% and 90% for predicting no change", "least_change_taken_as_resolved": "57%"}, "Tauc gap": {"bar": "missed, with an error in a change of 23%, against a bar of 9% and 39% for predicting no change", "least_change_taken_as_resolved": "26%"}, "mean bond length": {"bar": "missed, with an error in a change of 2.7% among films, against a bar of 2% and 22% for predicting no change", "least_change_taken_as_resolved": "4%"}, "mean coordination number": {"bar": "missed, with an error in a change of 13% (15% among films), against a bar of 10% and 69% for predicting no change", "least_change_taken_as_resolved": "17%"}}}, "atoms_in_the_cell": {"Al": 4, "Hf": 30, "O": 66}, "density_g_per_cm3": 8.918, "youngs_modulus_gpa": 133.247, "mean_coordination": 6.088, "mean_bond_length_angstrom": 2.075, "formation_energy_ev_per_atom": -3.646, "bulk_modulus_gpa": 132.242, "shear_modulus_gpa": 50.015, "failures": [], "structure_from_the_learned_potential": {"cubic_cell_side_angstrom": 10.694, "positions_angstrom": {"Al": [[4.129, 10.511, 2.964], [2.276, 8.112, 1.665], [3.9, 2.774, 10.217], [4.967, 3.861, 7.877]], "Hf": [[7.208, 7.476, 10.082], [0.416, 2.483, 6.604], [10.276, 6.054, 0.156], [4.625, 5.333, 2.411], [0.737, 5.639, 7.336], [8.0, 6.481, 2.692], [6.872, 4.152, 10.57], [0.005, 2.886, 9.956], [2.584, 8.311, 5.16], [6.588, 9.946, 7.226], [4.631, 7.074, 8.076], [10.12, 0.022, 1.869], [7.526, 4.416, 5.453], [7.207, 9.466, 1.965], [8.742, 7.761, 5.909], [7.94, 2.334, 7.841], [9.651, 3.381, 2.766], [4.474, 9.657, 10.211], [5.717, 7.826, 4.889], [6.175, 2.108, 3.201], [1.567, 8.19, 9.063], [2.016, 2.646, 3.205], [3.487, 1.057, 6.043], [2.119, 0.491, 0.47], [3.424, 4.68, 5.486], [0.548, 10.033, 6.63], [9.183, 10.466, 9.384], [8.492, 0.355, 4.986], [0.258, 6.485, 4.07], [2.909, 5.58, 10.338]], "O": [[3.63, 7.689, 9.799], [7.235, 6.356, 4.948], [3.515, 9.468, 1.409], [10.64, 6.794, 8.872], [5.832, 0.177, 2.355], [1.293, 7.346, 0.322], [0.118, 9.589, 8.612], [6.967, 9.526, 5.09], [5.622, 3.04, 9.401], [9.791, 3.774, 0.878], [8.172, 1.912, 3.538], [2.04, 8.657, 7.198], [1.085, 4.78, 10.5], [7.195, 1.153, 6.253], [4.134, 2.948, 6.54], [3.971, 4.13, 0.787], [4.666, 5.389, 6.916], [2.452, 6.32, 8.329], [3.419, 6.574, 1.498], [5.846, 5.993, 9.416], [1.995, 2.38, 10.466], [5.614, 8.811, 8.732], [0.587, 4.224, 3.578], [4.47, 6.2, 4.247], [0.187, 1.73, 2.591], [8.508, 10.46, 0.649], [0.243, 8.314, 5.489], [7.414, 0.492, 8.676], [6.75, 3.905, 7.266], [9.822, 6.0, 6.066], [9.19, 7.546, 3.972], [8.463, 4.672, 3.607], [8.328, 8.672, 9.071], [0.055, 3.92, 8.226], [10.358, 0.879, 5.456], [1.904, 6.244, 5.492], [9.873, 1.527, 8.236], [9.039, 3.165, 6.17], [0.999, 9.656, 1.555], [10.667, 0.87, 10.68], [1.925, 2.189, 5.0], [3.471, 3.985, 3.505], [2.888, 1.072, 2.292], [9.01, 9.705, 6.598], [8.34, 5.719, 10.273], [4.149, 0.979, 10.496], [8.348, 3.062, 9.7], [6.464, 5.574, 1.558], [1.697, 4.076, 6.461], [4.788, 0.027, 7.094], [8.352, 7.791, 1.118], [1.689, 7.658, 3.292], [4.527, 1.16, 4.237], [4.176, 9.026, 3.984], [8.826, 10.03, 3.214], [1.687, 1.076, 7.293], [6.537, 7.882, 2.994], [6.03, 3.717, 4.387], [2.186, 10.258, 5.226], [6.05, 8.798, 0.47], [6.839, 7.819, 6.849], [6.45, 2.977, 1.487], [10.108, 6.124, 2.166], [3.496, 4.085, 9.014], [4.256, 7.935, 6.294], [2.48, 9.913, 9.702]]}}, "structure_relaxed_by_dft": {"cubic_cell_side_angstrom": 10.667, "positions_angstrom": {"Al": [[4.116, 10.479, 2.952], [2.255, 8.101, 1.667], [3.891, 2.775, 10.194], [4.963, 3.859, 7.864]], "Hf": [[7.154, 7.467, 10.037], [0.427, 2.479, 6.591], [10.235, 6.071, 0.135], [4.611, 5.331, 2.396], [0.74, 5.631, 7.299], [7.99, 6.473, 2.67], [6.864, 4.154, 10.536], [10.652, 2.895, 9.932], [2.578, 8.267, 5.142], [6.598, 9.897, 7.234], [4.591, 7.039, 8.046], [10.101, 0.005, 1.866], [7.541, 4.439, 5.454], [7.185, 9.457, 1.959], [8.746, 7.728, 5.888], [7.92, 2.334, 7.811], [9.604, 3.343, 2.765], [4.463, 9.631, 10.171], [5.713, 7.812, 4.876], [6.127, 2.121, 3.211], [1.559, 8.179, 9.037], [2.006, 2.628, 3.195], [3.48, 1.028, 6.054], [2.112, 0.498, 0.456], [3.435, 4.623, 5.46], [0.539, 10.005, 6.616], [9.161, 10.462, 9.367], [8.462, 0.365, 4.977], [0.254, 6.425, 4.042], [2.887, 5.574, 10.317]], "O": [[3.614, 7.68, 9.781], [7.233, 6.364, 4.918], [3.505, 9.449, 1.395], [10.602, 6.791, 8.817], [5.816, 0.19, 2.353], [1.283, 7.328, 0.314], [0.111, 9.568, 8.599], [6.939, 9.514, 5.084], [5.618, 3.028, 9.377], [9.742, 3.768, 0.886], [8.13, 1.914, 3.532], [2.037, 8.618, 7.178], [1.055, 4.772, 10.461], [7.162, 1.152, 6.247], [4.15, 2.914, 6.539], [3.96, 4.128, 0.79], [4.657, 5.368, 6.882], [2.448, 6.305, 8.314], [3.395, 6.573, 1.496], [5.807, 5.953, 9.394], [1.993, 2.396, 10.452], [5.616, 8.741, 8.722], [0.58, 4.202, 3.569], [4.458, 6.181, 4.236], [0.191, 1.712, 2.593], [8.493, 10.433, 0.651], [0.234, 8.251, 5.515], [7.394, 0.503, 8.664], [6.752, 3.926, 7.264], [9.78, 5.93, 6.014], [9.189, 7.533, 3.945], [8.466, 4.679, 3.602], [8.28, 8.68, 9.032], [0.041, 3.916, 8.191], [10.338, 0.875, 5.441], [1.902, 6.199, 5.468], [9.853, 1.521, 8.21], [9.027, 3.141, 6.139], [1.005, 9.611, 1.543], [10.644, 0.881, 10.666], [1.945, 2.198, 5.003], [3.476, 3.96, 3.475], [2.883, 1.056, 2.293], [8.984, 9.684, 6.572], [8.307, 5.711, 10.221], [4.137, 0.985, 10.468], [8.345, 3.045, 9.673], [6.455, 5.579, 1.541], [1.727, 4.056, 6.485], [4.778, 0.001, 7.127], [8.337, 7.778, 1.091], [1.675, 7.631, 3.29], [4.505, 1.146, 4.245], [4.161, 8.997, 3.965], [8.8, 10.012, 3.212], [1.687, 1.059, 7.284], [6.527, 7.872, 2.98], [6.024, 3.737, 4.402], [2.17, 10.218, 5.216], [6.025, 8.78, 0.476], [6.841, 7.785, 6.828], [6.431, 2.996, 1.5], [10.088, 6.113, 2.142], [3.494, 4.09, 8.995], [4.255, 7.92, 6.278], [2.471, 9.9, 9.662]]}}, "run_times": ["melt and quench on the learned potential PET-MAD-S 1.6, 6 runs (98 to 101 atoms): 3,828 to 4,053 s each on 4 vCPUs (Intel Xeon).", "r²SCAN+rVV10 relaxation in VASP, 6 runs (98 to 101 atoms): 263 to 586 s each on 16 vCPUs (AMD EPYC, Intel Xeon).", "r²SCAN response to a field in VASP, 4 runs (98 to 101 atoms): 822 to 1,062 s each on 16 vCPUs (Intel Xeon).", "r²SCAN+rVV10 force constants in VASP, 4 runs (98 to 101 atoms): 561 to 976 s each on 16 vCPUs (AMD EPYC, Intel Xeon).", "r²SCAN+rVV10 elastic constants in VASP, 6 runs (98 to 101 atoms): 730 to 1,190 s each on 16 vCPUs (Intel Xeon).", "HSE06 levels in VASP, 4 runs (98 to 101 atoms): 156 to 300 s each on 16 vCPUs (AMD EPYC, Intel Xeon).", "r²SCAN optical spectrum in VASP, 4 runs (98 to 101 atoms): 431 to 806 s each on 16 vCPUs (AMD EPYC, Intel Xeon)."]}